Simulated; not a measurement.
{"formula": "RbFeScF6", "space_group": "C2", "property": "magnetic ordering temperature, exchange couplings and magnons", "method": {"name": "r²SCAN+U (U = 2.5 eV on Fe) fit to collinear orders' energies, with a classical Monte Carlo", "program": "The DFT code and UppASD 6.0.2", "known_error": "On oxides and fluorides with a U it was mostly too low, and came within a quarter of the measured ordering temperature for 7 of 9 in our first test but only 1 of 11 in a second, where it gave 0.1 to 2 times the measured one, and it was far too high for a ferromagnetic iodide."}, "notes": ["These values belong to the calculated collinear order, which may well not be the real one, and another order would have others.", "The couplings are from the energies of collinear orders, with the relaxed crystal held. 20 runs were made, in cells of up to 36 atoms. The k-meshes have 16 to 36 points.", "The model leaves out anisotropy, which can hold a collinear order against a small gain.", "The Curie–Weiss temperature is much rougher than an ordering temperature, and can have the wrong sign where couplings compete.", "A coupling's neighbours are the number of such pairs that an atom of its first site has, on average.", "With the same couplings, quantum spins S would have mean-field and Curie–Weiss temperatures (S + 1)/S times as large as these classical ones.", "With a U the couplings and magnons may still be too strong. Classical spins order too low, which can hide that in the temperature.", "The remaining notes are on the crystal's structure and ground state.", "In our tests on five chlorides and bromides, the gap in r²SCAN with a U was up to 1.5 eV too narrow. We have tested no fluoride, whose gap may be several eV too narrow.", "r²SCAN+U can choose the wrong magnetic order, or give one to a crystal that really has none.", "With a U, an order of the d orbitals can distort a crystal far more than it really does."], "caution": "Some of these results are doubtful; see the notes after them.", "values": {"curie_temperature_K": null, "mean_field_temperature_K": null, "curie_weiss_temperature_K": 0.24, "model_keeps_the_order": false, "magnon_bandwidth_meV": null, "mean_spins_with_what_they_induce_μB": {"Fe": 4.0}, "chief_couplings": [{"pair": "Fe–Fe", "distance_Å": 5.51, "neighbours": 2, "J_meV": 0.01}, {"pair": "Fe–Fe", "distance_Å": 5.57, "neighbours": 4, "J_meV": 0.01}, {"pair": "Fe–Fe", "distance_Å": 5.96, "neighbours": 2, "J_meV": 0.0}, {"pair": "Fe–Fe", "distance_Å": 8.11, "neighbours": 4, "J_meV": 0.0}, {"pair": "Fe–Fe", "distance_Å": 8.15, "neighbours": 8, "J_meV": 0.0}]}, "structure": {"cell": {"a": 5.506, "b": 9.675, "c": 5.957, "beta": 90.02}, "sites": [["Rb", "2a", 0, 0, 0], ["Fe", "2b", 0, 0.3344, 0.5], ["Sc", "2b", 0, 0.6669, 0.5], ["F", "4c", 0.1136, 0.5027, 0.3143], ["F", "4c", 0.181, 0.8029, 0.3078], ["F", "4c", 0.1903, 0.1868, 0.3188]], "relaxed_in": "r²SCAN+U (U = 2.5 eV on Fe)", "starting_structure": "a calculated one from the Alexandria database"}, "ground_state": {"method": "r²SCAN+U", "program": "dft", "energy_above_hull_meV_per_atom": 46, "magnetic_order": "ferromagnetic", "kind_of_order_is_decided_in_this_method": false}, "notes_on_the_results": {"notes": ["They are fitted to E = −Σ J e·e over pairs of unit vectors, so a positive J favours parallel spins. There are 7 couplings, out to 8.2 Å, which take in those of longer bonds. The fit misses the energies by 0.00 meV per spin, where those energies span 0.05 meV per spin.", "All of one atom's couplings add up to: Fe +0.06 meV.", "Cooled in UppASD, the model ends in another collinear order, under 0.01 meV per spin below this order. That gain is 12.1% of the cooled state's energy. In that state the Fe–Fe pairs at 5.96 Å that are parallel in this order have a mean cosine of −1.00, and the Fe–Fe pairs at 8.15 Å that are parallel in this order have a mean cosine of −1.00.", "In a classical Monte Carlo (UppASD) the cooled state orders at 0.18 K, against 0.27 K in mean field. Since that state isn't the collinear order that was calculated, neither of its temperatures is given as a value.", "The remaining notes are on the crystal's structure and ground state.", "The crystal's relaxation began in space group P312 with 9 atoms in the primitive cell, and didn't keep that symmetry.", "The magnetic order is undecided, since the lowest states are too close to rank with confidence."]}, "run_times": {"this_property": ["r²SCAN+U single point, 6 runs (18 atoms, spin-polarised): from 14 s (32 k-points) to 26 s (36 k-points) on 4 vCPUs (AMD EPYC), summing to 2.1 min.", "r²SCAN+U single point, 14 runs (spin-polarised): from 10 s (18 atoms, 32 k-points) to 43 s (36 atoms, 18 k-points) on 16 vCPUs, summing to 4.5 min.", "UppASD, classical Heisenberg Monte Carlo temperature scan with the model's ground state (1 spin and 10 couplings per cell, supercells of some thousands of spins): 20 s on 16 vCPUs (Intel Xeon).", "Together these used 85 vCPU-minutes."]}}